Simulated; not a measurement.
{"material": "amorphous SiO₂/largely crystalline HfO₂ with an oxide layer of 75% Be and 25% Tb", "family": "dipole layers between amorphous silica and largely crystalline hafnia", "design": {"dopant": "Be", "codopant": "Tb", "share": 25}, "added_cations_1e14_per_cm2": {"Be": 5.44, "Tb": 1.81}, "method": "Learned potentials made this structure. NEP89 quenched the two films, and PET-MAD relaxed them, and then, with every mass set to 25 u, melted the middle of the stack at 5000 K, held it at 3200 K for 4.5 ps, cooled it to 1400 K in 9 ps and then to 100 K, and relaxed it. r²SCAN in our DFT code at 500 eV (PAW, Γ point, dipole correction) then relaxed it for up to 12 steps, towards 0.12 eV/Å. Atoms tagged 0 stayed where the potentials put them, and those tagged 2 moved as one body. The undoped stacks' and crystalline oxides' values were calculated beforehand in our DFT code, with the same PAW files. A threshold shift is the vacuum step of a blank, which is the same stack with a layer of HfO₂, less this stack's. The learned potential is poor for open 4f shells, so it melted Y in place of Tb, and only the DFT relaxation tells the two apart. There Tb is trivalent, with its 4f electrons held in the core, so their levels are left out of the gap.", "check_against_measurements": "This method missed its check: for six elements, differences between mean shifts were 0.32 V off, where 0.25 was allowed and predicting no change gives 0.44. That supports a large change's direction, and not its size. The other quantities are unchecked. No measured shift was compared for Be. No measured shift was compared for Tb.", "limits": "There is no silicon channel, gate metal or fixed charge, and the layer was put at the interface by hand. The potentials have no explicit long-range electrostatics. PET-MAD's energies favour large dipoles more than r²SCAN's do, so it probably exaggerates differences between layers. The slab's free faces can set its gap. The melt's height is fixed by an assumed volume for each oxide, which the added thickness mostly repeats.", "note": "This is one small glass. Its step scatters from glass to glass by 0.6 to 1.2 V, depending on the layer, so only the mean of many is a prediction. A state's shares are as our DFT code divides it among the atoms, and another division would give other shares.", "caution": "Some of these results are doubtful; see the notes after them.", "zero_of_the_shifts": "The blank only adds HfO₂ to HfO₂, which should shift nothing, yet its vacuum step lies 0.26 ± 0.05 V from that of the stack with no layer, for an unknown cause. So the zero of these shifts is unsure by about that much, and those from the blank were mostly more negative than the measured ones. This layer's mean shift is negative from the blank and positive from the stack with no layer, so the calculation doesn't show which way it moves a threshold.", "threshold_shift_of_all_cells_V": {"mean": -0.131, "standard_error": 0.073, "cells": 128, "mean_from_the_stack_with_no_layer": 0.133}, "r2SCAN": {"vacuum_step_hafnia_less_silica_eV": -0.202, "slab_gap_eV": 4.329, "highest_filled_state_shares": {"O": 0.95, "Si": 0.0, "Hf": 0.05, "Be": 0.0, "Tb": 0.0}, "lowest_empty_state_shares": {"O": 0.44, "Si": 0.05, "Hf": 0.47, "Be": 0.02, "Tb": 0.02}, "threshold_shift_V": -0.345, "largest_force_left_eV_per_angstrom": 0.102, "dopants": {"Be": {"effective_coordination_number": 3.54, "oxygen_bond_angstrom": 1.598, "share_of_its_oxygens_on_Si": 0.57, "share_of_its_oxygens_on_Hf": 0.67}, "Tb": {"effective_coordination_number": 4.88, "oxygen_bond_angstrom": 2.265, "share_of_its_oxygens_on_Si": 0.44, "share_of_its_oxygens_on_Hf": 0.67}}, "Si_O_Si_bridges": 41, "oxygens_on_one_Si": 14, "O_O_bonds": 0}, "structure_from_the_learned_potentials": {"cell_angstrom": [10.5, 10.5, 28.0], "elements": "O O Si Si O O O O O Si O O O Si Si Si O O Si O Si O O Si O Si O Si O O O O O O O Si Si O Si O Si Si Si O O O Si Si O Si O O O O Si O O Si O O O O O O Si O O O O O Si O Hf O O O O Hf Hf Hf O O O O O Hf O Hf O Hf O O O O Hf Hf O O Hf O O O Hf Hf Hf O O O O Hf O O Hf O O Hf Hf O O O O O O O O Hf O Hf O O O O Hf O O O Hf Hf O Hf O O Hf O O O O O O Be O O Be Tb Be O O Be Tb Be Be", "tags": "01011100010100111110101100111011011000000010000101000001101110110101001122121222111121212111222212121112122211222112112212211112111212212221121211111111111111111", "positions_angstrom": [[4.548, 9.423, 6.308], [9.887, 3.534, 9.364], [1.286, 8.733, 8.917], [0.63, 2.53, 9.756], [4.77, 0.04, 12.89], [0.319, 1.507, 10.946], [8.358, 1.677, 8.479], [8.595, 7.397, 7.772], [8.01, 4.345, 7.584], [4.415, 5.459, 10.096], [7.079, 8.586, 5.819], [10.117, 9.913, 12.266], [4.397, 6.359, 8.695], [4.321, 5.8, 7.199], [3.571, 1.061, 12.476], [0.85, 0.061, 11.431], [8.983, 8.632, 10.216], [0.763, 7.93, 14.274], [8.981, 4.93, 11.104], [0.946, 1.65, 8.461], [9.358, 7.403, 9.221], [2.76, 8.645, 8.23], [5.939, 1.465, 9.708], [6.637, 4.662, 11.839], [8.089, 6.135, 5.592], [7.242, 4.876, 6.239], [8.405, 8.048, 12.838], [4.51, 2.246, 9.736], [2.055, 0.277, 12.539], [6.336, 0.711, 5.337], [7.415, 10.188, 11.693], [2.936, 5.723, 10.798], [6.229, 2.314, 7.376], [0.594, 5.32, 14.471], [2.126, 4.338, 12.895], [0.662, 1.818, 6.85], [0.393, 9.435, 6.243], [3.767, 2.085, 8.31], [6.037, 2.273, 5.778], [2.039, 2.406, 6.274], [8.977, 3.139, 8.047], [6.831, 1.205, 8.376], [10.251, 2.463, 15.584], [0.237, 0.528, 5.944], [6.647, 10.227, 7.756], [4.456, 2.57, 5.638], [3.451, 2.866, 6.893], [8.646, 9.175, 11.753], [1.895, 8.942, 5.801], [1.848, 4.659, 11.376], [9.952, 2.892, 6.765], [6.951, 3.549, 5.267], [3.434, 4.455, 7.175], [9.718, 8.455, 5.649], [8.378, 7.651, 6.184], [4.637, 3.855, 9.907], [1.801, 3.537, 10.217], [3.227, 8.516, 6.656], [8.707, 2.332, 15.225], [0.038, 4.727, 11.735], [0.404, 1.039, 16.119], [3.613, 6.975, 6.328], [5.859, 3.787, 12.869], [5.694, 5.781, 11.063], [6.135, 9.835, 6.258], [8.969, 6.038, 9.969], [0.512, 7.299, 9.094], [8.958, 9.332, 16.24], [0.296, 9.447, 7.856], [5.799, 5.492, 6.633], [0.026, 6.736, 15.037], [1.393, 9.592, 10.272], [1.471, 0.175, 21.204], [5.306, 8.929, 20.724], [6.864, 6.762, 16.596], [0.103, 0.179, 22.676], [2.557, 5.161, 17.053], [9.308, 1.925, 22.304], [1.47, 7.175, 21.202], [9.308, 8.923, 22.306], [6.655, 9.77, 14.223], [9.398, 1.587, 18.405], [1.71, 6.654, 18.943], [6.762, 7.401, 19.137], [5.351, 7.178, 22.682], [5.046, 0.089, 15.21], [8.163, 0.175, 22.732], [3.621, 5.269, 18.858], [2.583, 1.925, 20.92], [7.138, 5.653, 18.279], [6.963, 3.752, 19.183], [4.263, 7.11, 18.379], [0.104, 7.178, 22.677], [8.163, 3.676, 22.731], [4.055, 8.924, 22.307], [6.72, 7.175, 21.208], [5.352, 4.971, 17.363], [0.056, 5.431, 20.719], [2.201, 4.018, 15.235], [7.831, 1.925, 20.92], [8.91, 6.742, 14.856], [1.299, 9.286, 16.847], [5.237, 6.098, 15.515], [1.471, 3.675, 21.203], [5.385, 8.906, 18.494], [8.162, 7.174, 22.733], [5.351, 0.177, 22.681], [7.832, 5.426, 20.919], [3.614, 2.265, 13.515], [2.532, 0.523, 17.186], [7.834, 8.924, 20.92], [5.352, 3.677, 22.683], [4.055, 5.424, 22.309], [0.605, 2.844, 14.201], [3.984, 3.35, 18.721], [4.056, 1.924, 22.309], [4.704, 2.986, 16.933], [3.456, 9.377, 18.077], [0.056, 8.929, 20.72], [5.305, 5.43, 20.725], [0.323, 3.702, 16.51], [0.103, 3.676, 22.675], [2.91, 3.676, 22.731], [2.759, 2.472, 16.326], [1.077, 3.532, 19.112], [7.501, 1.902, 18.662], [9.023, 5.362, 18.069], [6.72, 0.174, 21.209], [4.343, 4.226, 15.076], [6.786, 2.536, 16.956], [6.44, 6.79, 14.102], [2.911, 0.175, 22.731], [7.532, 8.338, 15.379], [0.056, 1.93, 20.718], [2.584, 8.925, 20.916], [1.29, 0.674, 18.866], [9.307, 5.425, 22.305], [6.719, 3.676, 21.208], [5.304, 1.93, 20.725], [0.435, 5.136, 18.054], [6.719, 0.078, 19.042], [2.91, 7.175, 22.73], [2.491, 7.646, 17.212], [2.583, 5.425, 20.918], [5.926, 9.198, 16.547], [3.044, 10.323, 15.238], [3.662, 1.537, 10.917], [0.531, 6.751, 16.604], [7.731, 3.885, 10.818], [7.959, 6.692, 13.462], [8.044, 5.466, 12.435], [3.692, 7.268, 15.645], [0.359, 2.032, 19.125], [10.027, 9.981, 17.938], [6.33, 10.162, 12.748], [4.592, 0.944, 17.097], [5.821, 1.976, 14.839], [7.238, 2.263, 15.503], [0.939, 9.943, 14.576], [0.533, 4.24, 13.344], [4.95, 3.051, 13.898]]}, "structure_after_r2SCAN": {"cell_angstrom": [10.5, 10.5, 28.0], "elements": "O O Si Si O O O O O Si O O O Si Si Si O O Si O Si O O Si O Si O Si O O O O O O O Si Si O Si O Si Si Si O O O Si Si O Si O O O O Si O O Si O O O O O O Si O O O O O Si O Hf O O O O Hf Hf Hf O O O O O Hf O Hf O Hf O O O O Hf Hf O O Hf O O O Hf Hf Hf O O O O Hf O O Hf O O Hf Hf O O O O O O O O Hf O Hf O O O O Hf O O O Hf Hf O Hf O O Hf O O O O O O Be O O Be Tb Be O O Be Tb Be Be", "tags": "01011100010100111110101100111011011000000010000101000001101110110101001122121222111121212111222212121112122211222112112212211112111212212221121211111111111111111", "positions_angstrom": [[4.548, 9.423, 6.308], [9.888, 3.54, 9.357], [1.286, 8.733, 8.917], [0.642, 2.545, 9.744], [4.741, 0.028, 12.79], [0.325, 1.537, 10.938], [8.358, 1.677, 8.479], [8.595, 7.397, 7.772], [8.01, 4.345, 7.584], [4.429, 5.466, 10.09], [7.079, 8.586, 5.819], [10.072, 9.938, 12.219], [4.397, 6.359, 8.695], [4.321, 5.8, 7.199], [3.54, 1.058, 12.44], [0.823, 0.077, 11.414], [8.978, 8.621, 10.191], [0.749, 7.926, 14.135], [9.006, 4.895, 11.048], [0.946, 1.65, 8.461], [9.361, 7.392, 9.216], [2.76, 8.645, 8.23], [5.931, 1.471, 9.7], [6.657, 4.655, 11.78], [8.089, 6.135, 5.592], [7.242, 4.876, 6.239], [8.366, 8.069, 12.804], [4.504, 2.254, 9.734], [2.028, 0.284, 12.51], [6.336, 0.711, 5.337], [7.385, 10.195, 11.59], [2.947, 5.744, 10.771], [6.229, 2.314, 7.376], [0.638, 5.324, 14.374], [2.158, 4.315, 12.822], [0.662, 1.818, 6.85], [0.393, 9.435, 6.243], [3.767, 2.085, 8.31], [6.037, 2.273, 5.778], [2.039, 2.406, 6.274], [8.977, 3.139, 8.047], [6.831, 1.205, 8.376], [10.258, 2.498, 15.502], [0.237, 0.528, 5.944], [6.647, 10.227, 7.756], [4.456, 2.57, 5.638], [3.451, 2.866, 6.893], [8.615, 9.188, 11.708], [1.895, 8.942, 5.801], [1.856, 4.669, 11.32], [9.952, 2.892, 6.765], [6.951, 3.549, 5.267], [3.434, 4.455, 7.175], [9.718, 8.455, 5.649], [8.378, 7.651, 6.184], [4.642, 3.862, 9.894], [1.821, 3.563, 10.142], [3.227, 8.516, 6.656], [8.72, 2.352, 15.12], [0.063, 4.718, 11.676], [0.41, 1.085, 16.068], [3.613, 6.975, 6.328], [5.846, 3.769, 12.763], [5.733, 5.796, 11.01], [6.135, 9.835, 6.258], [8.974, 6.018, 9.932], [0.512, 7.299, 9.094], [9.084, 9.366, 15.956], [0.296, 9.447, 7.856], [5.799, 5.492, 6.633], [0.045, 6.733, 14.926], [1.379, 9.61, 10.258], [1.475, 0.224, 21.068], [5.31, 8.978, 20.589], [6.894, 6.83, 16.481], [0.106, 0.227, 22.541], [2.586, 5.2, 16.932], [9.312, 1.973, 22.168], [1.474, 7.224, 21.067], [9.312, 8.972, 22.171], [6.65, 9.795, 14.098], [9.411, 1.638, 18.273], [1.745, 6.694, 18.816], [6.774, 7.451, 19.008], [5.355, 7.227, 22.547], [5.043, 0.107, 15.114], [8.167, 0.223, 22.596], [3.653, 5.33, 18.759], [2.587, 1.974, 20.784], [7.165, 5.703, 18.156], [6.993, 3.801, 19.048], [4.306, 7.145, 18.213], [0.107, 7.226, 22.541], [8.166, 3.724, 22.595], [4.059, 8.972, 22.172], [6.723, 7.224, 21.073], [5.404, 4.996, 17.241], [0.059, 5.479, 20.584], [2.239, 4.039, 15.153], [7.835, 1.974, 20.784], [8.929, 6.704, 14.757], [1.305, 9.321, 16.741], [5.252, 6.136, 15.434], [1.474, 3.724, 21.067], [5.414, 8.952, 18.371], [8.166, 7.223, 22.598], [5.355, 0.226, 22.545], [7.836, 5.475, 20.784], [3.617, 2.258, 13.478], [2.546, 0.558, 17.08], [7.837, 8.973, 20.785], [5.355, 3.726, 22.547], [4.059, 5.473, 22.173], [0.615, 2.847, 14.118], [3.998, 3.413, 18.618], [4.06, 1.972, 22.174], [4.725, 3.025, 16.846], [3.48, 9.403, 17.941], [0.06, 8.978, 20.584], [5.309, 5.478, 20.59], [0.318, 3.743, 16.413], [0.106, 3.725, 22.539], [2.914, 3.724, 22.595], [2.771, 2.511, 16.266], [1.074, 3.561, 18.982], [7.526, 1.948, 18.552], [9.05, 5.448, 17.941], [6.724, 0.223, 21.073], [4.374, 4.245, 14.981], [6.803, 2.553, 16.842], [6.456, 6.759, 13.998], [2.915, 0.223, 22.596], [7.574, 8.376, 15.22], [0.059, 1.978, 20.582], [2.588, 8.974, 20.781], [1.285, 0.701, 18.749], [9.311, 5.474, 22.169], [6.723, 3.724, 21.073], [5.308, 1.979, 20.589], [0.456, 5.183, 17.949], [6.76, 0.115, 18.904], [2.914, 7.223, 22.594], [2.516, 7.682, 17.082], [2.587, 5.474, 20.782], [5.997, 9.251, 16.43], [3.032, 10.363, 15.146], [3.618, 1.556, 10.885], [0.558, 6.785, 16.488], [7.741, 3.867, 10.757], [7.979, 6.667, 13.401], [8.076, 5.44, 12.375], [3.721, 7.328, 15.512], [0.37, 2.069, 19.001], [10.019, 10.011, 17.805], [6.296, 10.181, 12.644], [4.613, 0.972, 16.987], [5.85, 1.978, 14.717], [7.247, 2.278, 15.396], [0.866, 9.948, 14.528], [0.572, 4.223, 13.289], [4.96, 3.052, 13.828]]}, "notes_on_the_results": {"known_limit": "Where our DFT code holds a lanthanide's 4f shell in the core, it uses pslibrary's PAW files with an added f projector. That projector was set by agreement with VASP, so a repeat in VASP isn't wholly independent. "}, "run_times": ["melt and quench of 2 cells with the learned potential PET-MAD, 64 runs (161 atoms): 2,638 to 6,477 s each on 4 vCPUs (AMD EPYC, Intel Xeon).", "r²SCAN relaxation in our DFT code, 128 runs (161 atoms): 132 to 972 s each on 16 vCPUs (AMD EPYC, Intel Xeon).", "HSE06 single point in our DFT code, 4 runs (161 atoms): 801 to 875 s each on 16 vCPUs (AMD EPYC, Intel Xeon)."]}